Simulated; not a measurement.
{"formula": "La4Pd2O", "space_group": "I4/mmm", "property": "orbital make-up of the electronic states", "method": {"name": "r²SCAN, with Löwdin's projections of the states", "program": "our DFT code", "known_error": "In our tests on 61 crystals, our DFT code and VASP agreed within 0.05 eV on a centre and 1 point on a share nine times in ten, but another choice of orbitals often changes a share by 10 to 60% of itself, and typically moves a centre by 0.1 eV, or by 0.3 for an early metal's d and 0.7 for a metal's p."}, "notes": ["Our DFT code projects the states on free atoms' orbitals, made orthogonal by Löwdin's method, and our own script averages over energy, so counts and shares are approximate.", "A shell's centre is the mean energy of the middle 80% of its filled states, over all its element's atoms, and its marks are the means around their 10% and 90% points. Its count includes its share of the bonds, so a formally empty shell has one too.", "What a shell has below the lowest energy that is counted, as in the 2s bands of N, O and F, is left out, so its count can be short.", "Energies are from the Fermi level, and states are counted down to −12 eV. A shell may have gaps between its marks, so its centre is a mean and needn't be a level. Weight in a distant band can pull a mark far out, and the centre too.", "Densities of states are of both spins, and are converged to about 5%, except beside narrow peaks and in dips. Those at the Fermi level are averaged over about 0.1 eV, so beside a steep edge they take in its tail.", "The rest of the states lies in shells that aren't named, such as most elements' outer s, or in no orbital, as between the atoms. Most metals' empty p shells aren't projected on, so their neighbours' counts and shares take in part of that weight.", "The d shell of La is wide enough to take in part of the neighbours' states, so its weight in the filled states and at the Fermi level can be too high.", "The f shell of La is empty in the free atom, so its count is mixed in from other states, and its weight in the filled states and at the Fermi level depends much on the projection."], "caution": "The crystal's structure or ground state is in some doubt; see the notes after the results.", "values": {"filled_shells": {"La 5d": {"electrons_per_atom": 2.0, "centre_eV": -1.76, "lower_mark_eV": -4.7, "upper_mark_eV": -0.2}, "La 4f": {"electrons_per_atom": 0.2, "centre_eV": -2.47, "lower_mark_eV": -4.9, "upper_mark_eV": -0.2}, "Pd 4d": {"electrons_per_atom": 9.2, "centre_eV": -3.34, "lower_mark_eV": -3.8, "upper_mark_eV": -2.9}, "O 2p": {"electrons_per_atom": 4.7, "centre_eV": -5.14, "lower_mark_eV": -5.8, "upper_mark_eV": -4.1}}, "states_at_the_fermi_level_per_eV_per_atom": 0.82, "mean_states_per_eV_per_atom_in_ranges_from_the_fermi_level": {"−1.5 to 0 eV": 0.57, "−0.3 to 0 eV": 0.83, "0 to 0.3 eV": 0.95, "0 to 1.5 eV": 0.96}, "shares_at_the_fermi_level_percent": {"La 5d": 75, "La 4f": 6, "Pd 4d": 5, "the rest": 14}, "states_at_the_fermi_level_per_eV_per_atom_of_its_element": {"La 5d": 1.06, "La 4f": 0.079, "Pd 4d": 0.16, "O 2p": 0.019}}, "structure": {"cell": {"a": 4.984, "c": 14.763}, "sites": [["La", "4c", 0, 0.5, 0], ["La", "4e", 0, 0, 0.1904], ["Pd", "4e", 0, 0, 0.3762], ["O", "2a", 0, 0, 0]], "relaxed_in": "r²SCAN", "starting_structure": "a calculated one from the Alexandria database"}, "ground_state": {"method": "r²SCAN", "program": "our DFT code", "energy_above_hull_meV_per_atom": 78, "magnetic_order": "ferromagnetic", "kind_of_order_is_decided_in_this_method": false}, "notes_on_the_results": {"notes": ["Within 1.5 eV of the Fermi level the density of states, per eV and atom and averaged over about 0.1 eV, is highest (2.44) at the upper end of that range. Within 1.5 eV of the Fermi level it is lowest (0.029) at the lower end of that range.", "The remaining notes are on the crystal's structure and ground state.", "The magnetic order is undecided, since the lowest states are too close to rank with confidence. DFT often gives a metal weak moments that the real one lacks, so this one's may not be real."]}, "run_times": {"this_property": ["Our DFT code, r²SCAN single point with density of states (7 atoms, 8×8×8 k-mesh, 14×14×14 k-mesh for the density of states, spin-polarised): 42 s on 16 vCPUs (Intel Xeon)."]}}